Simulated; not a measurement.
{"formula": "MoO2F2", "space_group": "Pmc2_1", "property": "Seebeck coefficient against doping and temperature", "of": {"carriers": "holes"}, "method": {"name": "Boltzmann equation at a constant relaxation time, on r²SCAN's bands with spin–orbit coupling and without rVV10", "program": "The DFT code and BoltzTraP2 26.3.1", "known_error": "In our only tests with gaps over 1 eV in r²SCAN, on three oxides and TiCoSb, whose gaps reach 2.2 eV, it fell short of all 14 measured coefficients, typically by a third."}, "notes": ["BoltzTraP2 interpolated the bands from 289 k-points that symmetry leaves distinct, and misses further points near the edges by about 1 meV.", "Each mass is that of one parabolic band with as many holes and the same conductivity or Seebeck coefficient.", "While one sign of carrier conducts, the coefficient depends on how the relaxation time changes with energy, and not on its length. The second set of values has scattering in proportion to the density of states, which in doped crystals missed measurements by more, nearly always falling short, and sometimes had the wrong sign.", "The highest power factor is sought among the dopings of 10¹⁷ to 10²¹ per cm³ that give the coefficient the carriers' own sign, and leave the Fermi level within 0.5 eV of the gap.", "Doping only moves the Fermi level in the static crystal's bands, which is crude at 10²¹ per cm³. Phonon drag and polarons are left out, and whether the crystal can be so doped or so heated isn't calculated.", "The remaining notes are on the crystal's structure and ground state.", "In a wide-gap oxide of Ti, V, Nb, Ta, Mo or W, the gap in r²SCAN+rVV10 is typically 0 to 15% below the measured edge of absorption, by our tests."], "caution": "Some of these results are doubtful; see the notes after them.", "structure": {"cell": {"a": 6.38, "b": 3.944, "c": 7.793}, "sites": [["Mo", "2a", 0, 0.0614, 0], ["O", "2a", 0, 0.0063, 0.219], ["O", "2a", 0, 0.4935, 0.9765], ["F", "4c", 0.278, 0.0289, 0.4558]], "relaxed_in": "r²SCAN+rVV10", "starting_structure": "a calculated one from the Alexandria database"}, "values": {"net_doping_per_cm3": [1e+18, 1e+19, 1e+20, 1e+21], "seebeck_coefficient_microvolt_per_K": {"300 K": [640, 442, 244, 59], "600 K": [697, 498, 300, 105], "900 K": [728, 530, 331, 133]}, "seebeck_coefficient_with_scattering_by_density_of_states_microvolt_per_K": {"300 K": [640, 441, 244, 57], "600 K": [695, 497, 298, 102], "900 K": [725, 526, 328, 128]}, "seebeck_coefficient_by_axis_microvolt_per_K": {"a": {"300 K": [570, 371, 177, 125], "600 K": [719, 522, 339, 220], "900 K": [997, 821, 632, 482]}, "b": {"300 K": [638, 439, 240, 58], "600 K": [694, 496, 297, 104], "900 K": [728, 530, 331, 136]}, "c": {"300 K": [645, 447, 248, 62], "600 K": [700, 502, 303, 105], "900 K": [728, 530, 331, 128]}}, "conductivity_over_relaxation_time_1e18_per_ohm_m_s": {"300 K": [0.015, 0.15, 1.5, 15], "600 K": [0.015, 0.15, 1.5, 14], "900 K": [0.014, 0.14, 1.4, 14]}, "conductivity_over_relaxation_time_by_axis_1e18_per_ohm_m_s": {"a": {"300 K": [1.2e-06, 1.2e-05, 0.0001, 0.00065], "600 K": [9e-07, 9e-06, 8.8e-05, 0.0011], "900 K": [1.6e-06, 1.7e-05, 0.00017, 0.0027]}, "b": {"300 K": [0.027, 0.27, 2.7, 26], "600 K": [0.027, 0.27, 2.6, 26], "900 K": [0.026, 0.26, 2.6, 25]}, "c": {"300 K": [0.017, 0.17, 1.7, 18], "600 K": [0.017, 0.17, 1.7, 17], "900 K": [0.017, 0.17, 1.7, 17]}}, "fermi_level_below_the_valence_band_top_eV": {"300 K": [-0.14, -0.08, -0.02, 0.12], "600 K": [-0.32, -0.2, -0.07, 0.11], "900 K": [-0.51, -0.33, -0.14, 0.09]}, "conductivity_mass_in_electron_masses": {"300 K": [1.9, 1.9, 1.9, 1.9], "600 K": [1.9, 1.9, 1.9, 2.0], "900 K": [2.0, 2.0, 2.0, 2.0]}, "seebeck_mass_in_electron_masses": {"300 K": [3.1, 3.1, 3.0, 2.0], "600 K": [2.4, 2.4, 2.4, 1.9], "900 K": [2.1, 2.0, 2.0, 1.7]}, "highest_power_factor_over_relaxation_time_1e10_W_per_m_K2_s": {"300 K": 10, "600 K": 19, "900 K": 26}, "doping_at_that_power_factor_per_cm3": {"300 K": 2e+20, "600 K": 4e+20, "900 K": 6e+20}, "seebeck_coefficient_at_that_power_factor_microvolt_per_K": {"300 K": 168, "600 K": 171, "900 K": 175}, "gap_of_these_bands_eV": 3.02}, "ground_state": {"method": "r²SCAN+rVV10", "program": "dft", "energy_above_hull_meV_per_atom": 61, "magnetic_order": "none"}, "notes_on_the_results": {"notes": ["The bands have a gap of 3.02 eV, against a gap of 3.05 eV without spin–orbit coupling.", "Within 0.3 eV of their top, the valence bands have maxima at the zone-boundary point k = (0.5, 0.5, 0) (one valley). Here k is in the reciprocal axes of the conventional cell. Valleys with a barrier of under 15 meV between them count as one.", "The values without an axis are for grains of all orientations side by side. It can conduct under 5% as well along a as it does at best, so the coefficient there is of little use.", "The remaining notes are on the crystal's structure and ground state.", "The crystal lies 61 meV per atom above another structure of this formula, one from Alexandria in space group Cmcm."]}, "run_times": {"this_property": ["r²SCAN single point, 2 runs (10 atoms): 8 s (54 k-points) and 14 s (200 k-points) on 4 vCPUs (AMD EPYC).", "r²SCAN single point with band energies, 3 runs (10 atoms, 54 k-points): from 9 s (bands at 18 k-points) to 20 s (bands at 87 k-points) on 4 vCPUs (AMD EPYC), summing to 38 s.", "r²SCAN+SOC single point with band energies, 3 runs (10 atoms, 54 k-points): from 9 s (bands at 45 k-points) to 39 s (bands at 110 k-points) on 16 vCPUs, summing to 70 s.", "BoltzTraP2, band interpolation and Boltzmann transport (10 atoms, 24 bands, 289 irreducible k-points): 7 s on 4 vCPUs (Intel Xeon).", "BoltzTraP2, band interpolation and search for valleys (10 atoms, 24 bands, 289 irreducible k-points): 2 s on 4 vCPUs (Intel Xeon).", "Together these used 23 vCPU-minutes."]}}